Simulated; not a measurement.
{"material": "A free film of non-polar orthorhombic (Pbcn) ZrO2 with (111) faces, 5 layers of cations thick, at its crystal's own lattice, with 2 × (O replaced by NH) on each face of the cell", "series": ["A free film of non-polar orthorhombic (Pbcn) ZrO2 with (111) faces, 5 layers of cations thick, at its crystal's own lattice, with both faces ended alike. What changes is the ending.", "A free film of ZrO2 with faces that come from the fluorite cube's {111}, 5 layers of cations thick, at its crystal's own lattice, with 2 × (O replaced by NH) on each face of the cell. What changes is the phase and its face.", "A free film of a compound in the phase non-polar orthorhombic (Pbcn) with (111) faces, 5 layers of cations thick, at its crystal's own lattice, with 2 × (O replaced by NH) on each face of the cell. What changes is the compound."], "method": "Plane-wave PAW DFT in VASP 6.6.1, with static nuclei and a 600 eV cutoff, on a neutral periodic film of Zr20O36N4H4 with 14 Å of vacuum and a dipole correction. It was cut from the crystal's r²SCAN+rVV10 structure (indexed on a cell of 5.029, 5.615 and 5.183 Å at 90.0°, 90.0° and 90.0°), with a face of 7.222 × 7.538 Å at 117.7°. Energies are on a 1×2 k-mesh that is shifted off Γ. Levels are on a 2×2 one with Γ, which can miss a band's edge, and so are HSE06's energies, as differences from r²SCAN+rVV10's. One-shot HSE06 is HSE06's energy and levels on r²SCAN+rVV10's orbitals, without self-consistency. There is no vibrational energy, substrate or electrode. The learned potential PET-MAD, with an electrostatic term of ours, relaxed 537 arrangements of a face on 1 cut of the crystal, with the inside held, and then 91 whole films. It also relaxed 20 starts made from the forms that like films take at another thickness or strain, in a smaller cell or in a like compound. With steps from PET-MAD, r²SCAN+rVV10 relaxed 10 structures, and this is the lowest that keeps the phase. The others ended -0.66, +0.79, +0.85, +0.92, +1.02, -1.35, -1.70, -1.70 and -1.81 eV from it. One that only DFT keeps may have little or no barrier against leaving its phase. No larger cell was searched, and no other phase unless this film or a like one fell into it. Every atom was free, with no symmetry. The other functionals' values are single points on that structure and on its crystal's. By our own marks, a film keeps its phase if at most a twentieth of its middle layers' bonds break, as few are new, and as vectors they lie within 0.35 Å of the crystal's on average. A bond that moves by over 1.2 Å counts as broken.", "known_errors": ["We have no measured energy for this sort of ending.", "The crystals' ionisation energies in HSE06, one-shot or self-consistent, against 9 from photoemission on oxides and GaN: 7% off on average (our mark is 10%), and 3 are too large in size; the changes between them are 71% off (mark 50%), and 24 of 27 go the right way. This missed our marks.", "A search with twice the effort, from another seed, found a lower form, by over 0.02 J/m², in 3 of 34 films with an ending or moved ions that keep their phase. The largest gain was 0.09 J/m², or 8% of their mean surface energy.", "The records give the forms so found, but a film with no such start may have missed as much.", "With hydrogen on the faces, the levels depend on which of several nearly tied arrangements is lowest. In 33 of our first 94 watered films with several forms, those within 0.1 eV of each other differed by over 0.5 eV in the vacuum's step, and by up to 1.9 eV, or 30% of an ionisation energy.", "In PBEsol, Quantum ESPRESSO's energies for each area differ from VASP's by 1.1% on average, in 82 of our bare films.", "On average over the 319 of our bare ZrO2 films that had both, one-shot HSE06 differs from self-consistent HSE06 by 0.2% in the energy for each area, +0.05 eV (+0.6%) in the ionisation energy and +0.12 eV (+2.4%) in the gap."], "doubts": ["Some of these results are doubtful; see the notes after them."], "thickness_at_the_crystal's_density_nm": 1.52, "r²SCAN+rVV10_phase": "Of the 42 bonds that its middle has as cut, it has broken 0, and it has made 2 new. As vectors they lie 0.26 Å from the crystal's. The coordination there is 6.3. So it keeps its phase. It is only metastable, as another film that was found lies 1.81 eV a cell (90 meV per cation) lower in r²SCAN+rVV10, at the same lattice. Of the 42 bonds that that one's middle has as cut, it has broken 0, and it has made 6 new. As vectors they lie 0.58 Å from the crystal's. The coordination there is 6.6. So it has left its phase, as it was cut. Of the compound's crystals that we calculated, each turned and strained to fit, the nearest to its middle is monoclinic (P2₁/c), with the atoms a root-mean-square 0.07 Å off, and the next is polar orthorhombic (Pca2₁), at 0.41 Å.", "energies": {"about": "The film's energy over that of its crystal and the gases, for the area of its two faces, so it's their mean. The cell takes up 4 NH3 and gives off 4 H2O, as free molecules at 0 K.", "surface_energy_J_per_m2": {"r²SCAN+rVV10": 2.211, "r²SCAN": 2.082, "PBEsol": 1.868, "LDA": 1.988, "one-shot HSE06": 2.041, "spread_as_percent_of_the_main_value": 16}, "the_compound's_usual_phase": "monoclinic (P2₁/c)", "the_film's_energy_over_that_phase's_crystal_and_the_gases_meV_per_cation": {"r²SCAN+rVV10": 807.6, "r²SCAN": 752.2, "PBEsol": 721.4, "LDA": 796.1, "one-shot HSE06": 722.7}, "its_own_crystal's_part_of_that_meV_per_cation": {"r²SCAN+rVV10": 142.5, "r²SCAN": 125.9, "PBEsol": 159.5, "LDA": 198.1, "one-shot HSE06": 108.6}, "coverage": "4.15 × (O replaced by NH) per nm²", "energy_of_the_change_from_the_bare_film_eV": {"for": "each (O replaced by NH)", "r²SCAN+rVV10": 1.017, "r²SCAN": 1.142, "PBEsol": 0.943, "LDA": 0.803, "one-shot HSE06": 1.236, "methods_agree_on_the_sign": "yes"}}, "r²SCAN+rVV10_stress": {"about": "The film's stress beyond its crystal's, as the mean of its two faces. It's positive where a face would shrink, and x is along the cell's first axis.", "surface_stress_N_per_m": {"xx": 4.63, "yy": 4.18, "xy": -2.12}}, "levels_eV": {"the_top's_vacuum_over_the_bottom's": {"r²SCAN+rVV10": 0.0, "r²SCAN": 0.0, "PBEsol": 0.0, "LDA": 0.0}, "about_the_edges": "Against the vacuum beside each face. The film's own edges are its last filled and first empty levels, wherever in the film they lie. The crystal's edges are those of the bulk, placed by the mean potential at the middle layers' cations, so they leave out surface states and confinement.", "the_film's_own_edges": {"r²SCAN+rVV10": {"top": {"ionisation_energy": 5.88, "electron_affinity": 2.02}, "bottom": {"ionisation_energy": 5.88, "electron_affinity": 2.01}, "gap": 3.86}, "one-shot HSE06": {"top": {"ionisation_energy": 6.41, "electron_affinity": 1.54}, "bottom": {"ionisation_energy": 6.41, "electron_affinity": 1.54}, "gap": 4.86}}, "the_crystal's_edges": {"r²SCAN+rVV10": {"top": {"ionisation_energy": 6.89, "electron_affinity": 1.81}, "bottom": {"ionisation_energy": 6.89, "electron_affinity": 1.81}, "gap": 5.08}, "one-shot HSE06": {"top": {"ionisation_energy": 7.65, "electron_affinity": 1.31}, "bottom": {"ionisation_energy": 7.64, "electron_affinity": 1.31}, "gap": 6.34}}, "change_in_the_crystal's_ionisation_energy_from_the_bare_film_as_the_faces'_mean": {"r²SCAN+rVV10": -0.64, "one-shot HSE06": -0.64, "methods_agree_on_the_sign": "yes"}}, "r²SCAN+rVV10_structure": {"about": "Coordinations are Hoppe's effective ones, with their weighted bond lengths. An anion's charge is Bader's, with its hydrogens'. A face's anions are those down to 1.2 Å under its outer layer of cations.", "space_group_within_0.05_A": "P-1", "its_cut_leaves_two_like_faces": true, "the_crystal": {"coordination": 5.7, "bond_A": 2.096, "bader_charge_e": 2.69, "anions": ["8 O on 3 cations at 2.11 Å, -1.35 e"]}, "layers_of_cations_from_the_top": {"coordination": [5.2, 6.3, 6.3, 6.3, 5.2], "bond_A": [2.126, 2.137, 2.133, 2.137, 2.126], "bader_charge_e": [2.58, 2.68, 2.68, 2.68, 2.58]}, "spacings_between_them_A": [2.824, 2.903, 2.903, 2.823], "their_changes_from_the_crystal's_percent": [-7.0, -4.4, -4.4, -7.0], "each_face's_anions_and_any_foreign_ones_inside": {"top": ["1 N on 3 cations at 2.12 Å, -1.68 e", "1 NH2 on 2 cations at 2.34 Å, -0.65 e", "2 O on 2 cations at 2.05 Å, -1.32 e", "2 O on 3 cations at 2.19 Å, -1.34 e", "2 O on 4 cations at 2.21 Å, -1.35 e"], "bottom": ["1 N on 3 cations at 2.13 Å, -1.68 e", "1 NH2 on 2 cations at 2.34 Å, -0.65 e", "2 O on 2 cations at 2.05 Å, -1.32 e", "2 O on 3 cations at 2.19 Å, -1.34 e", "2 O on 4 cations at 2.21 Å, -1.35 e"]}, "cell_A": [[7.222, 0.0, 0.0], [-3.502, 6.675, 0.0], [0.0, 0.0, 29.6]], "fractional_positions": {"H": "0.3748 0.6432 0.7631; 0.5189 0.8812 0.7615; 0.9416 0.3189 0.2385; 0.0858 0.5569 0.2369", "N": "0.4448 0.7598 0.7409; 0.4996 0.3513 0.7169; 0.9612 0.8489 0.2831; 0.0158 0.4402 0.2590", "O": "0.0657 0.9049 0.7222; 0.9757 0.2956 0.7218; 0.8688 0.5631 0.6759; 0.3191 0.5412 0.6701; 0.7545 0.9671 0.6672; 0.3753 0.0030 0.6647; 0.1606 0.1909 0.6306; 0.7154 0.2564 0.6242; 0.6277 0.6229 0.6185; 0.1642 0.6812 0.6139; 0.9855 0.8747 0.5794; 0.5372 0.9332 0.5757; 0.9989 0.3275 0.5679; 0.4269 0.2937 0.5659; 0.3768 0.5839 0.5325; 0.8169 0.5377 0.5305; 0.2736 0.9422 0.5213; 0.8222 0.9980 0.5151; 0.6389 0.2022 0.4848; 0.1874 0.2580 0.4787; 0.6439 0.6624 0.4695; 0.0840 0.6162 0.4675; 0.0340 0.9065 0.4340; 0.4619 0.8724 0.4321; 0.9238 0.2671 0.4243; 0.4754 0.3255 0.4206; 0.2965 0.5188 0.3860; 0.8331 0.5776 0.3815; 0.7455 0.9438 0.3758; 0.3002 0.0091 0.3695; 0.0856 0.1971 0.3353; 0.7065 0.2332 0.3329; 0.1416 0.6590 0.3298; 0.5918 0.6373 0.3241; 0.4851 0.9048 0.2783; 0.3954 0.2954 0.2779", "Zr": "0.1800 0.1922 0.7006; 0.6996 0.2388 0.6917; 0.1874 0.7364 0.6910; 0.6257 0.6505 0.6905; 0.8281 0.0376 0.6005; 0.8524 0.5392 0.5989; 0.3088 0.4819 0.5989; 0.3101 0.0138 0.5940; 0.5040 0.8617 0.5032; 0.9730 0.8240 0.5014; 0.4880 0.3761 0.4985; 0.9570 0.3384 0.4968; 0.1507 0.1863 0.4060; 0.1518 0.7180 0.4011; 0.6081 0.6609 0.4010; 0.6326 0.1624 0.3996; 0.8349 0.5497 0.3095; 0.2732 0.4637 0.3089; 0.7611 0.9615 0.3083; 0.2807 0.0080 0.2995"}}, "notes_on_the_results": {"doubts": ["ZrO2's free Pbcn crystal isn't quite a minimum in r²SCAN+rVV10. ", "Any faces with which it leaves its phase are passed over, so its faces needn't be those that it has at other thicknesses.", "It may be partway to the tetragonal (P4₂/nmc) phase, whose crystal, turned and evenly strained, fits its middle better than its own does: the atoms are a root-mean-square 0.21 Å off, against 0.24.", "The bare film that its change counts from is only metastable, 0.29 J/m² over one that has left the phase, in r²SCAN+rVV10.", "No barrier towards the lower film was calculated, so this one may only rest on a shoulder on the way there."]}, "run_times": ["a crystal's r²SCAN+rVV10 relaxation in VASP, with steps from PET-MAD, 10 runs (12 to 24 atoms): 274 to 1,537 s each on 16 vCPUs (AMD EPYC, Intel Xeon).", "a search of the faces with the learned potential PET-MAD, 5 runs (60 to 64 atoms): 202 to 613 s each on 16 vCPUs (AMD EPYC, Intel Xeon).", "a film's r²SCAN+rVV10 relaxation in VASP, with steps from PET-MAD, 22 runs (60 to 64 atoms): 503 to 2,197 s each on 16 vCPUs (AMD EPYC, Intel Xeon).", "relaxations with the learned potential PET-MAD, 5 runs (60 to 64 atoms): 53 to 166 s each on 8 vCPUs (AMD EPYC, Intel Xeon).", "a film's single points in VASP, in r²SCAN+rVV10, r²SCAN, PBEsol and the LDA, with Bader's charges by critic2, 2 runs (60 to 64 atoms): 1,239 to 1,329 s each on 16 vCPUs (AMD EPYC).", "a film's one-shot HSE06 single point in VASP, after one in r²SCAN+rVV10, 2 runs (60 to 64 atoms): 1,623 to 1,833 s each on 16 vCPUs (AMD EPYC).", "a crystal's single points in VASP, in r²SCAN+rVV10, r²SCAN, PBEsol and the LDA, with Bader's charges by critic2 (12 atoms): 238 s on 8 vCPUs (AMD EPYC).", "a crystal's one-shot HSE06 single point in VASP, after one in r²SCAN+rVV10, 3 runs (12 atoms): 197 to 278 s each on 8 vCPUs (AMD EPYC).", "a crystal's single points in VASP, in r²SCAN+rVV10, r²SCAN, PBEsol and the LDA, with Bader's charges by critic2, 2 runs (12 atoms): 179 to 256 s each on 16 vCPUs (AMD EPYC).", "a crystal's r²SCAN+rVV10 relaxation in VASP, with steps from PET-MAD, 2 runs (12 atoms): 330 to 446 s each on 8 vCPUs (Intel Xeon).", "a molecule's r²SCAN+rVV10 relaxation in VASP, and its single points in the other functionals, 2 runs (3 to 4 atoms): 344 to 457 s each on 16 vCPUs (AMD EPYC, Intel Xeon)."]}